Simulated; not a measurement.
{"defect": "interstitial O", "place": "0.8 Å into the Si₀.₅Ge₀.₅ from interface 2, strained Si₀.₅Ge₀.₅(001) under SiO₂", "stack": "SiO₂ on strained Si₀.₅Ge₀.₅(001)", "series": ["interstitial O in a stack of SiO₂ on strained Si₀.₅Ge₀.₅(001), by its depth at interface 2, strained Si₀.₅Ge₀.₅(001) under SiO₂"], "model": "The clean cell has 208 atoms and is 10.9 × 10.9 Å in the plane. It repeats 18 Å of Si₀.₅Ge₀.₅ and 12 Å of amorphous SiO₂, with no vacuum. In the plane the Si₀.₅Ge₀.₅ has r²SCAN's lattice constant of Si (a = 5.444 Å). The alloy is ordered, but its atoms that bond to the film's anions are all Si, and so are those that bear H. Its band edges are those of a 16-atom cell, which in r²SCAN lay within 0.06 eV (about 10% of the gap) of the mean of six random 64-atom ones. The film is one small, fully bonded network of about 2.2 g/cm³, which stands in for the glass. The channel's atoms with one, two and three bonds to O number 2, 5 and 2 at interface 1, and 2, 5 and 0 at interface 2. The cell has the bonds of a model of SiO₂ on Si(001). That is one of 48 networks that were annealed by switching bonds under a model of springs, with six H atoms on chosen sorts of site. The learned potential PET-MAD relaxed the lowest, and r²SCAN chose among eight for a low energy, a clean gap, a small field in the channel and a usual density. The cell was aged until 47 anneals and pushes with PET-MAD proposed nothing that r²SCAN put 0.01 eV lower. r²SCAN then relaxed its atoms and its period. A real interface has many local structures, and this is only one. The disorder of so small a cell leaves a built-in field of about 0.5 V/nm in the film, in HSE06, which shifts its levels with depth.", "method": "Plane-wave PAW DFT in our DFT code, with waves that fade out about a cutoff of 510 eV and end at 561, the one k-point (¼, ¼, ¼) and 0.01 eV of Gaussian smearing. The meta-GGA r²SCAN and the screened hybrid HSE06 each relaxed all the atoms, at a fixed lattice. The learned potential PET-MAD, which knows no charge, relaxed 107 starts near this site and proposed 17 forms. Rough neutral single points, and then the relaxed states' orbitals, suggested which charges could be stable with the Fermi level between about -1.6 and 2.5 eV on HSE06's scale below. No charge past ±4 was tried, nor past ±2 in a cell that differs from the clean one only by an O atom or an added H. r²SCAN relaxed the likeliest forms, and some that were built by rule, with the charge +1, 0, −1 or −2. In each charge that it held, it also relaxed any new form among the lowest two that another learned potential found from those forms and 32 or more distortions. That search had two rounds, whose starts and forms are counted together, repeats included. The second had more and other distortions, and handed up to twice as many forms to r²SCAN. HSE06 relaxed the lowest of them and further starts, with the charge +1, 0, −1 or −2. Each charge's lowest state was then solved again, in every functional, with a free spin and a search for lower electronic states. A charge counts only if it stays at the defect. Its periodic images are removed by this study's own solution of Komsa and Pasquarello's model, with a Gaussian charge and a fitted dipole between layers of calculated permittivity, lined up at the far atoms. As a check, HSE06 relaxed each state again in a cell of twice the area, without that search. A layer's band edges are calculated apart, in the same functional on a k-mesh, and lined up by the potential at its inner atoms. They are the bulk material's, and lack a thin layer's confinement, though a monolayer's are those of the lone sheet. A crystal's have r²SCAN's shift from spin–orbit coupling, which nothing else has, and a glass's lie in the tails of its bands. No energy has vibrations or temperature.", "known_errors": "Against 10 measured levels of dangling bonds at Si and SiC under SiO₂, HSE06 was 0.58 eV off on average (28% of the gap). That failed our check, as it did no better between like cases than predicting no change. On Si its +1/0 levels were on average 0.31 eV too low (28%), and its 0/−1 levels 0.13 eV too high (12%). On SiC those of a C adatom over a second-layer C, which may not be the measured centre, were 2.01 eV too high (62%). Against 46 measured levels of main-group defects in bulk crystals, placed in the middle of such stacks' channels, HSE06 gave a value for 43, and was 0.13 eV off on average (7% of the gap). That missed our marks, but beat predicting no change between like cases. Against 24 measured levels of transition metals placed likewise, HSE06 was 0.18 eV off on average (13% of the gap). That passed our check. Against 9 measured levels in insulators, which are less surely assigned, HSE06 gave a value for 7, and was 0.54 eV off on average (8% of the insulator's calculated gap), mostly too low. That missed our marks, but beat predicting no change between like cases. Against 36 measured valence offsets at insulators, HSE06 was 0.73 eV off on average (36% of their size), mostly too low. That missed our marks, but beat predicting no change between like cases. HSE06's isotropic hyperfine couplings were a median of 22% from 9 measured ones. That missed our marks, but beat predicting no change between like cases. This stack's HSE06 barrier for electrons from Si₀.₅Ge₀.₅ into amorphous SiO₂, as a mean over its interfaces, is 0.70 eV (23%) under one laboratory's measurement. A 4×4 k-mesh moved r²SCAN's formation energies of seven defects by up to 0.03 eV (about 1%) in a stack on Si that is 12 Å wide, and a Si vacancy's by 0.18 eV (about 5%) in one of 11 Å. The search for forms had one round unless the method says two, and it can miss a lower one, above all in a glass. After one round, a harder search put some charge over 0.1 eV lower in r²SCAN in 18 of 70 random defects, by 0.55 eV on average (19% of those formation energies) and up to 1.3. After two, a third round did so in 8 of 50 others, by 0.47 eV on average (23% of those formation energies) and up to 1.0. A state with fewer than two unpaired electrons had our DFT code's light search for lower electronic states, and its standard one lowered none of 180 such states. In 139 defects, VASP's r²SCAN levels on the same structures differed by 0.02 eV on average (0.8% of the first layer's HSE06 gap).", "notes": ["In HSE06's charge 0 the added atom has displaced one of the stack's own, which leaves O160 as the interstitial. ", "In HSE06's charge −1 and −2 the added atom has pushed one of the stack's own over 2 Å away. The place given is the added atom's, and the trap may lie several Å from it.", "A cell of twice the area moves HSE06's energy of charge 0 by +0.15 eV, so the values aren't converged to better than that.", "The defect may have further levels in its own layer's wider gap, since a charge whose orbital lies in the bands of Si₀.₅Ge₀.₅ can't be kept on it here.", "In charge −1 it lies 0.8 Å into the amorphous SiO₂ from interface 2, strained Si₀.₅Ge₀.₅(001) under SiO₂.", "In charge −2 it lies 0.9 Å into the amorphous SiO₂ from interface 2, strained Si₀.₅Ge₀.₅(001) under SiO₂.", "At a level outside the gap of Si₀.₅Ge₀.₅, one of the two charges would in time give its carrier to those bands. It stays at the defect here, since this thin cell's gap is wider or its own atoms hold it."], "conventions": "Edges, levels and orbitals count from each functional's own valence edge of Si₀.₅Ge₀.₅, where that layer comes nearest to the defect. A formation energy has the Fermi level there, and exchanges atoms with O₂ molecules. Atoms keep their numbers in the clean stack. The near atoms' places count from the defect's centre, with z across the layers. Each is at its periodic image nearest that, so a bond may cross the cell's edge. An IAO charge is an atom's charge in our DFT code's intrinsic atomic orbitals. A distortion includes any shift of whole layers against each other, which so small a cell can exaggerate.", "band_edges_eV": {"HSE06": {"Si₀.₅Ge₀.₅": {"valence": 0.0, "conduction": 0.74}, "amorphous SiO₂": {"valence": -4.61, "conduction": 2.86}}, "HISS": {"Si₀.₅Ge₀.₅": {"valence": 0.0, "conduction": 0.98}, "amorphous SiO₂": {"valence": -5.15, "conduction": 3.39}}, "TASK": {"Si₀.₅Ge₀.₅": {"valence": 0.0, "conduction": 0.72}, "amorphous SiO₂": {"valence": -4.37, "conduction": 4.13}}, "r²SCAN": {"Si₀.₅Ge₀.₅": {"valence": 0.0, "conduction": 0.42}, "amorphous SiO₂": {"valence": -3.98, "conduction": 2.38}}, "G₀W₀ from HSE06, in the bulk crystal, on HSE06's scale, with no like correction to the defect's levels": {"known_error": "G₀W₀'s edges aren't shown to be better than the hybrids'. It has no vertex terms or vibrations, its gap of Si is 1.41 eV, or 26% over the 1.12 measured at room temperature, and a start from r²SCAN made seven crystals' gaps 6 to 15% narrower.", "Si₀.₅Ge₀.₅": {"valence": -0.55, "conduction": 0.43}}}, "lowest held charges as the Fermi level rises through the gap of Si₀.₅Ge₀.₅": {"HSE06": ["0"], "HISS": ["0"], "TASK": ["0"], "r²SCAN": ["0"]}, "charge_transition_levels": [{"charges": "0/−1", "against Si₀.₅Ge₀.₅": {"over the conduction edge": ["HSE06", "HISS", "TASK", "r²SCAN"]}, "in_HSE06": {"both_charges_can_be_the_lowest": false, "mass_weighted_distortion_angstrom_root_u": 13.6, "note": "The two charges differ in their bonds, so the distortion and any relaxation energy include that rebonding, which may have a barrier.", "from the edges of Si₀.₅Ge₀.₅, eV": {"under_conduction": -2.33}, "from the edges of amorphous SiO₂, eV": {"over_valence": 7.68, "under_conduction": -0.21}, "at the fixed atoms of charge −1": {"relaxation_energy_eV": 3.02}, "eV in a cell of twice the area": 3.02}}, {"charges": "0/−2", "against Si₀.₅Ge₀.₅": {"over the conduction edge": ["HSE06", "HISS", "TASK", "r²SCAN"]}, "in_HSE06": {"both_charges_can_be_the_lowest": true, "mass_weighted_distortion_angstrom_root_u": 14.4, "note": "The two charges differ in their bonds, so the distortion and any relaxation energy include that rebonding, which may have a barrier.", "from the edges of Si₀.₅Ge₀.₅, eV": {"under_conduction": -1.15}, "from the edges of amorphous SiO₂, eV": {"over_valence": 6.5, "under_conduction": 0.97}, "eV in a cell of twice the area": 1.83}}, {"charges": "−1/−2", "against Si₀.₅Ge₀.₅": {"in the gap": ["HSE06", "HISS", "TASK"], "over the conduction edge": ["r²SCAN"]}, "in_HSE06": {"both_charges_can_be_the_lowest": false, "mass_weighted_distortion_angstrom_root_u": 3.7, "from the edges of Si₀.₅Ge₀.₅, eV": {"under_conduction": 0.03}, "from the edges of amorphous SiO₂, eV": {"over_valence": 5.32, "under_conduction": 2.15}, "at the fixed atoms of charge −2": {"relaxation_energy_eV": 0.26}, "eV in a cell of twice the area": 0.64}}], "charge_states": [{"charge": "0", "formation_energy_eV": {"HSE06": -4.08, "HISS": -4.38, "r²SCAN": -4.28}, "in_HSE06": {"net_spin_moment_mu_B": 0, "atoms": [{"atom": "O209", "bonds_angstrom": {"Si139": 1.622}, "bond_angles_degrees": [135.6], "iao_charge": -0.9}, {"atom": "Si3", "bonds_angstrom": {"O160": 1.613, "O205": 1.637, "Ge11": 2.357}, "bond_angles_degrees": [102.6, 109.3, 109.4, 109.7, 110.3, 115.4], "iao_charge": 1.48, "iao_charge_in_the_clean_stack": 1.09}, {"atom": "Si12", "bonds_angstrom": {"Si2": 2.344, "Si17": 2.345, "Ge20": 2.407}, "bond_angles_degrees": [99.7, 106.2, 107.6, 109.4, 113.6, 120.4], "iao_charge": 0.51, "iao_charge_in_the_clean_stack": -0.15}, {"atom": "Si139", "bonds_angstrom": {"O156": 1.61, "O207": 1.615, "O146": 1.618, "O209": 1.622}, "bond_angles_degrees": [106.5, 107.6, 108.6, 109.9, 110.3, 114.0], "iao_charge": 1.83, "iao_charge_in_the_clean_stack": 1.83}, {"atom": "O160", "bonds_angstrom": {"Si3": 1.613}, "bond_angles_degrees": [143.1], "iao_charge": -0.91, "iao_charge_in_the_clean_stack": -0.9}], "new_bonds_angstrom": {"Si139–O209": 1.62}, "broken_bonds_angstrom": {"Si3–Si12": 3.09, "Si139–O160": 3.21}, "largest_move_of_a_host_atom_angstrom": {"within 5 Å": 2.07, "beyond": 0.19}, "included_correction_for_periodic_images_eV": 0.0, "near_atoms_angstrom": {"O209": [0.0, 0.0, 0.0], "Si139": [-0.68, -1.37, -0.55], "Si3": [0.88, 0.42, 1.32], "O160": [1.41, -1.0, 1.85], "O207": [0.42, -2.19, -1.39], "O146": [-1.95, -1.48], "O156": [-1.23, -2.33], "O205": [2.15, 1.41, 1.03], "O151": [1.38, -1.99], "O199": [2.95, -1.47], "Ge11": [-0.51, 1.4, 2.95], "O185": [-2.16, 2.73, 0.18], "Si112": [0.92, 2.4, -2.6], "Si8": [-2.4, 2.25, 1.75], "Si129": [-1.06, 3.75, -0.45], "O195": [-3.71], "Si6": [-2.07, -3.02, 1.83], "Si12": [2.33, -1.7, 3.02], "Si2": [3.88, -2.84, 1.68], "Si17": [0.93, -2.89, 4.49], "Ge20": [3.59, -0.13, 4.33]}}, "change of HSE06's formation energy in a cell of twice the area, eV": 0.15, "higher_forms_without_the_electronic_search": {"HSE06": [{"eV_higher": 0.04, "net_spin_moment_mu_B": 0, "new_bonds_angstrom": {"Si2–O160": 1.6, "Si3–O209": 1.65, "Si139–O209": 1.62}, "broken_bonds_angstrom": {"Si3–O160": 3.15, "Si139–O160": 4.02}}], "r²SCAN": [{"eV_higher": 0.05, "net_spin_moment_mu_B": 0, "new_bonds_angstrom": {"Si2–O160": 1.61, "Si3–O209": 1.65, "Si12–O160": 1.65, "Si139–O209": 1.62}, "broken_bonds_angstrom": {"Si3–O160": 3.16, "Si139–O160": 4.0}}, {"eV_higher": 0.15, "net_spin_moment_mu_B": 0, "new_bonds_angstrom": {"Si6–O209": 1.61}, "broken_bonds_angstrom": {"Si6–Si16": 3.09}}, {"eV_higher": 1.32, "net_spin_moment_mu_B": 0, "new_bonds_angstrom": {"Si3–O209": 1.65, "Si12–O160": 1.63, "Si139–O209": 1.62}, "broken_bonds_angstrom": {"Si3–O160": 3.11, "Si12–Si17": 3.15, "Si139–O160": 4.17}}, {"eV_higher": 2.61, "net_spin_moment_mu_B": 0, "new_bonds_angstrom": {"Si3–O209": 1.66, "Si128–O160": 1.92}, "broken_bonds_angstrom": {"Si3–Ge11": 3.71, "Si139–O160": 3.47}}, {"eV_higher": 5.72, "net_spin_moment_mu_B": 0, "new_bonds_angstrom": {"Si139–O209": 1.65, "O160–O209": 1.52}, "broken_bonds_angstrom": {"Si139–O160": 2.28}}, {"eV_higher": 5.82, "net_spin_moment_mu_B": 0, "new_bonds_angstrom": {"Si8–O209": 1.7, "O185–O209": 1.49}, "broken_bonds_angstrom": {"Si8–O185": 2.63}}]}}, {"charge": "−1", "in_HSE06": {"net_spin_moment_mu_B": 1, "atoms": [{"atom": "O209", "bonds_angstrom": {"Si139": 1.628, "Si3": 1.659}, "bond_angles_degrees": [133.9], "iao_charge": -0.9}, {"atom": "Ge11", "bonds_angstrom": {"Si19": 2.391, "Si8": 2.411, "Ge24": 2.421}, "bond_angles_degrees": [95.9, 105.3, 123.0], "iao_charge": -0.11, "iao_charge_in_the_clean_stack": -0.2}, {"atom": "Si3", "bonds_angstrom": {"O160": 1.593, "O205": 1.65, "O209": 1.659, "Si12": 2.415}, "bond_angles_degrees": [101.2, 106.1, 110.0, 110.4, 113.2, 115.8], "iao_charge": 1.47, "iao_charge_in_the_clean_stack": 1.09}, {"atom": "Si139", "bonds_angstrom": {"O207": 1.606, "O156": 1.616, "O146": 1.62, "O209": 1.628}, "bond_angles_degrees": [105.9, 106.2, 108.4, 109.6, 109.9, 116.7], "iao_charge": 1.82, "iao_charge_in_the_clean_stack": 1.83}, {"atom": "O160", "bonds_angstrom": {"Si3": 1.593, "Si128": 1.883}, "bond_angles_degrees": [146.8], "iao_charge": -0.94, "iao_charge_in_the_clean_stack": -0.9}], "new_bonds_angstrom": {"Si3–O209": 1.66, "Si128–O160": 1.88, "Si139–O209": 1.63}, "broken_bonds_angstrom": {"Si3–Ge11": 3.55, "Si139–O160": 3.48}, "largest_move_of_a_host_atom_angstrom": {"within 5 Å": 2.69, "beyond": 0.23}, "hirshfeld_spins": {"Ge11": 0.45}, "hyperfine_couplings_MHz": [{"atom": "Ge11", "isotope": "Ge-73", "isotropic": -122.2, "principal_values": [-171.4, -98.3, -96.8]}, {"atom": "Si19", "isotope": "Si-29", "isotropic": -21.7, "principal_values": [-30.6, -18.7, -15.9]}, {"atom": "Si14", "isotope": "Si-29", "isotropic": -7.1, "principal_values": [-18.9, -1.6, -0.7]}, {"atom": "Ge25", "isotope": "Ge-73", "isotropic": -11.6, "principal_values": [-16.3, -9.5, -9.2]}], "localised_orbitals": [{"eV": 1.07, "spin": "down", "filling": 0.0, "share_on_the_near_atoms": 0.44, "largest_shares": {"Ge11": 0.29, "Si8": 0.06, "Si19": 0.05}}], "included_correction_for_periodic_images_eV": 0.11, "near_atoms_angstrom": {"O209": [0.26, -0.36, 0.23], "Si139": [-0.68, -1.5, -0.46], "Si3": [1.82, -0.33], "O146": [-2.06, -0.99, -1.13], "O207": [0.23, -2.21, -1.58], "O205": [2.3, 1.23, 1.05], "O156": [-1.09, -2.6, 0.64], "O160": [2.78, -1.11, -0.22], "O151": [2.11, 1.43, -1.97], "Ge11": [-0.48, 1.23, 2.98], "O199": [-0.07, 2.96, -1.47], "O185": [2.66, 0.16], "Si8": [-2.33, 1.72], "Si112": [0.99, 2.44, -2.58], "Si129": [-1.05, 3.73, -0.45], "Si12": [2.23, -1.52, 2.84], "O195": [0.21, 1.61, -3.73], "Si6": [-2.03, -3.14, 1.85], "Ge24": [-1.83, -0.14, 4.46], "Si128": [4.55, -1.47, -0.76], "Si19": [2.57, 4.43]}}, "change of HSE06's formation energy in a cell of twice the area, eV": 0.11, "higher_forms_without_the_electronic_search": {"r²SCAN": [{"eV_higher": 0.41, "net_spin_moment_mu_B": 1, "new_bonds_angstrom": {"Si7–O209": 1.61, "Si139–O209": 1.75}, "broken_bonds_angstrom": {"Si7–Ge15": 3.26}}]}}, {"charge": "−2", "in_HSE06": {"net_spin_moment_mu_B": 0, "atoms": [{"atom": "O209", "bonds_angstrom": {"Si139": 1.619, "Si3": 1.663}, "bond_angles_degrees": [134.9], "iao_charge": -0.9}, {"atom": "Si3", "bonds_angstrom": {"O160": 1.604, "O205": 1.652, "O209": 1.663, "Si12": 2.391}, "bond_angles_degrees": [101.5, 107.5, 108.1, 110.5, 111.4, 117.5], "iao_charge": 1.44, "iao_charge_in_the_clean_stack": 1.09}, {"atom": "Ge11", "bonds_angstrom": {"Si19": 2.408, "Ge24": 2.438, "Si8": 2.44}, "bond_angles_degrees": [88.9, 97.6, 110.0], "iao_charge": -0.31, "iao_charge_in_the_clean_stack": -0.2}, {"atom": "Si139", "bonds_angstrom": {"O207": 1.608, "O156": 1.614, "O209": 1.619, "O146": 1.623}, "bond_angles_degrees": [105.3, 105.8, 108.5, 108.7, 111.2, 117.1], "iao_charge": 1.82, "iao_charge_in_the_clean_stack": 1.83}, {"atom": "O160", "bonds_angstrom": {"Si3": 1.604, "Si128": 1.845}, "bond_angles_degrees": [145.6], "iao_charge": -0.94, "iao_charge_in_the_clean_stack": -0.9}], "new_bonds_angstrom": {"Si3–O209": 1.66, "Si128–O160": 1.84, "Si139–O209": 1.62}, "broken_bonds_angstrom": {"Si139–O160": 3.5}, "largest_move_of_a_host_atom_angstrom": {"within 5 Å": 2.75, "beyond": 0.2}, "localised_orbitals": [{"eV": 0.59, "spin": "both", "filling": 1.0, "share_on_the_near_atoms": 0.47, "largest_shares": {"Ge11": 0.28, "Si8": 0.07, "Si19": 0.06, "Si12": 0.05}}], "included_correction_for_periodic_images_eV": 0.24, "near_atoms_angstrom": {"O209": [0.32, -0.37, 0.15], "Si139": [-0.65, -1.51, -0.46], "Si3": [1.86, -0.35, 0.76], "O146": [-2.03, -1.16], "O207": [0.23, -2.27], "O205": [2.38, 1.21, 0.98], "O156": [-1.09, -2.57, 0.67], "O160": [2.82, -1.13, -0.26], "Ge11": [-0.29, 1.02, 2.86], "O151": [2.12, 1.41, -1.98], "O199": [-0.09, 2.93, -1.48], "O185": [-2.07, 2.67, 0.25], "Si8": [-2.21, 2.11, 1.83], "Si112": [0.99, 2.43, -2.58], "Si129": [-1.03, 3.72, -0.43], "Si12": [2.26, -1.54, 2.79], "O195": [0.22, 1.6, -3.74], "Si6": [-2.03, -3.12, 1.88], "Ge24": [-1.8, -0.06, 4.44], "Si128": [4.56, -1.49, -0.76], "Si19": [0.77, 2.53, 4.41]}}, "change of HSE06's formation energy in a cell of twice the area, eV": 0.05, "higher_forms_without_the_electronic_search": {"r²SCAN": [{"eV_higher": 0.21, "net_spin_moment_mu_B": 0, "new_bonds_angstrom": {"Si8–O209": 1.61, "Si139–O209": 1.72}, "broken_bonds_angstrom": {"Si8–Si14": 3.26}}, {"eV_higher": 0.28, "net_spin_moment_mu_B": 0, "new_bonds_angstrom": {"Si7–O209": 1.63, "Si139–O209": 1.73}, "broken_bonds_angstrom": {"Si7–Ge15": 3.06}}, {"eV_higher": 0.54, "net_spin_moment_mu_B": 0, "new_bonds_angstrom": {"Si16–O209": 1.67, "Si139–O209": 1.76}, "broken_bonds_angstrom": {"Si16–Si21": 3.03}}, {"eV_higher": 0.7, "net_spin_moment_mu_B": 0, "new_bonds_angstrom": {"Si3–O209": 1.72, "Si139–O209": 1.69}}, {"eV_higher": 1.04, "net_spin_moment_mu_B": 0, "new_bonds_angstrom": {"Si16–O209": 1.68, "Si139–O209": 1.62}, "broken_bonds_angstrom": {"Si16–Si21": 4.1, "Si16–Ge24": 3.46, "Si139–O146": 3.27}}]}}], "to_add_to_HSE06's_formation_energies_eV": {"with O from amorphous SiO₂ that is in equilibrium with the element Si": 4.29}, "charges_tried_and_not_held": {"HSE06": {"+1": "a hole lay in the stack's own filled states, wholly or in part"}, "r²SCAN": {"+1": "a hole lay in the stack's own filled states, wholly or in part"}}, "agreement_of_the_functionals": {"formation_energies_of_one_sign": "2 of 3"}, "run_times": ["r²SCAN relaxation in our DFT code (208 atoms): 57 s on 16 vCPUs (AMD EPYC).", "search of the defect's forms with the learned potential PET-MAD, 2 runs (209 atoms): 479 to 696 s each on 16 vCPUs (AMD EPYC).", "r²SCAN single point with a search for lower states in our DFT code (208 atoms): 113 s on 16 vCPUs (AMD EPYC).", "r²SCAN rough single points on the proposed forms in our DFT code, 5 runs (209 atoms): 62 to 131 s each on 16 vCPUs (AMD EPYC 9755, Intel Xeon 6975P-C).", "r²SCAN relaxation in our DFT code, 25 runs (208 to 209 atoms): 10 to 24 s each on one H100.", "relaxations with a learned potential, and not DFT, 4 runs (209 atoms): 5 to 11 s each on one shared H100.", "r²SCAN single point with a search for lower states in our DFT code, 5 runs (209 atoms): 11 to 16 s each on one H100.", "HSE06 relaxation in our DFT code (208 atoms): 292 s on 16 vCPUs (AMD EPYC).", "HSE06 single point with a search for lower states in our DFT code (208 atoms): 31 s on one H200.", "HSE06 relaxation in our DFT code, 8 runs (209 to 417 atoms): 13 to 86 s each on one H100.", "HSE06 single point with a search for lower states in our DFT code, 6 runs (209 atoms): 34 to 46 s each on one H100.", "HISS single point with a search for lower states in our DFT code, 4 runs (208 to 209 atoms): 50 to 64 s each on one H100.", "TASK single point with a search for lower states in our DFT code, 3 runs (209 atoms): 13 to 22 s each on one H100.", "TASK single point with a search for lower states in our DFT code (208 atoms): 99 s on 16 vCPUs (AMD EPYC).", "HSE06 relaxation in our DFT code (416 atoms): 37 s on one H200."]}